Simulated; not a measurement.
{"formula": "Ba3BiPd2O9", "space_group": "C2/c", "property": "electric field gradients and quadrupole couplings", "method": {"name": "r²SCAN", "program": "dft", "known_error": "In our tests on 74 crystals, 83 quadrupole couplings of various elements lay typically 10% from the measured ones, and within 25% four times in five, though small ones can be far off."}, "notes": ["The gradients are for atoms at rest. Vzz is the tensor's principal value of largest size. A coupling is the size of eQVzz/h, for the isotope's tabulated quadrupole moment Q (Stone, IAEA, INDC(NDS)-0833, 2021, and for Bi arXiv:2503.19488). A site's number counts its element's sites in the structure's order. The gradients are calculated with harder PAW data than usual, which can change the gradients at elements other than Bi by about a tenth.", "Spin–orbit coupling is left out, which can move the gradients at and beside Bi. In our tests it moved some heavy elements' by next to nothing, and Bi's in Bi₂Se₃ by over half."], "values": {"sites": {"Ba1": {"Vzz_1e21_V_per_m2": 8.87, "asymmetry": 0.68, "isotope": "137Ba", "quadrupole_coupling_size_MHz": 50.6, "highest_NQR_line_MHz": 27.2}, "Ba2": {"Vzz_1e21_V_per_m2": 5.62, "asymmetry": 0.43, "isotope": "137Ba", "quadrupole_coupling_size_MHz": 32.1, "highest_NQR_line_MHz": 16.5}, "Bi": {"Vzz_1e21_V_per_m2": 2.59, "asymmetry": 0.66, "Vzz_axis": "at 70° to its shortest bond (to O)", "isotope": "209Bi", "quadrupole_coupling_size_MHz": 26.4, "highest_NQR_line_MHz": 4.24}, "Pd": {"Vzz_1e21_V_per_m2": null}, "O1": {"Vzz_1e21_V_per_m2": -13.6, "asymmetry": 0.04, "isotope": "17O", "quadrupole_coupling_size_MHz": 8.45, "highest_NQR_line_MHz": 2.53}, "O2": {"Vzz_1e21_V_per_m2": 15.9, "asymmetry": 0.09, "isotope": "17O", "quadrupole_coupling_size_MHz": 9.87, "highest_NQR_line_MHz": 2.96}, "O3": {"Vzz_1e21_V_per_m2": 15.6, "asymmetry": 0.08, "isotope": "17O", "quadrupole_coupling_size_MHz": 9.66, "highest_NQR_line_MHz": 2.89}, "O4": {"Vzz_1e21_V_per_m2": 15.3, "asymmetry": 0.1, "isotope": "17O", "quadrupole_coupling_size_MHz": 9.45, "highest_NQR_line_MHz": 2.83}, "O5": {"Vzz_1e21_V_per_m2": -13.9, "asymmetry": 0.05, "isotope": "17O", "quadrupole_coupling_size_MHz": 8.63, "highest_NQR_line_MHz": 2.59}}}, "structure": {"cell": {"a": 5.876, "b": 10.144, "c": 14.818, "beta": 91.65}, "sites": [["Ba", "4e", 0, 0.0045, 0.25], ["Ba", "8f", 0.0108, 0.3342, 0.5961], ["Bi", "4a", 0, 0, 0], ["Pd", "8f", 0.0139, 0.3342, 0.1597], ["O", "4e", 0, 0.4869, 0.25], ["O", "8f", 0.0386, 0.1636, 0.0906], ["O", "8f", 0.2075, 0.4093, 0.4344], ["O", "8f", 0.216, 0.0893, 0.9031], ["O", "8f", 0.2256, 0.2616, 0.2589]], "relaxed_in": "r²SCAN", "starting_structure": "a guess, made by putting other elements into another crystal's structure, and relaxing or resizing it with learned potentials"}, "ground_state": {"method": "r²SCAN", "program": "dft", "energy_above_hull_meV_per_atom": 27, "magnetic_order": "none"}, "notes_on_the_results": {"notes": ["In 10²¹ V/m², Vzz comes out as +2.62 (asymmetry 0.30) at Pd. That isn't given as a value, since it's what is left of large parts that cancel, on which our codes have disagreed.", "By Löwdin's projections, Bi's p orbital along the axis of Vzz holds 0.55 electrons, and the two across it 0.55 each on average. These counts move charge from anions to cations, so they compare only between sites with like neighbours, and to about 0.03 electron. In our tests an imbalance of under 0.2 electron followed the gradient poorly.", "At Ba1, Ba2, O1, O2, O3, O4 and O5, a coarser mesh of k-points may change the gradient by up to a quarter, or by 0.04 × 10²¹ V/m² where it is small."]}, "run_times": {"this_property": ["r²SCAN single point with electric field gradients, 2 runs (30 atoms, 800 eV cutoff): 57 s (120 k-points) and 91 s (252 k-points) on 16 vCPUs (AMD EPYC).", "r²SCAN single point (30 atoms, 243 k-points): 52 s on 16 vCPUs (AMD EPYC).", "Together these used 53 vCPU-minutes."]}}